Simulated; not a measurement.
{"formula": "CrIrP", "space_group": "Pnma", "property": "Bader charges", "method": {"name": "r²SCAN, with Bader's analysis of the density", "program": "our DFT code", "known_error": "In our tests on over 100 crystals, our DFT code's and VASP's mean charges of an element differed by 0.01 e in the median, and by about 0.3 e at most, in perchlorates, where our DFT code's match a calculation with all the electrons."}, "notes": ["A Bader charge is not an oxidation state: in a salt it's usually smaller, and in an alloy it also counts how the atoms share the space.", "Our own script averages the atoms' charges, and gives any maximum of the density on a bond between two like atoms of a non-metal or metalloid to those atoms.", "Electrons between the atoms, as in an electride, count as an atom's unless the density has a maximum there.", "The values leave out spin–orbit coupling.", "The remaining notes are on the crystal's structure and ground state.", "r²SCAN can give a metal moments that are too large, or that the real one lacks, and can choose the wrong order.", "r²SCAN's large moments on Cr made several metals' volumes over 5% too large in our tests."], "caution": "The crystal's structure or ground state is in some doubt; see the notes after the results.", "structure": {"cell": {"a": 6.23, "b": 3.72, "c": 7.084}, "sites": [["Cr", "4c", 0.0247, 0.25, 0.1613], ["Ir", "4c", 0.154, 0.25, 0.5719], ["P", "4c", 0.2716, 0.25, 0.876]], "relaxed_in": "r²SCAN", "starting_structure": "a calculated one from the Alexandria database"}, "values": {"mean_charges_e": {"Cr": 1.02, "Ir": -0.66, "P": -0.36}, "mean_basin_volumes_Å3": {"Cr": 10.3, "Ir": 17.3, "P": 13.4}}, "ground_state": {"method": "r²SCAN", "program": "our DFT code", "energy_above_hull_meV_per_atom": 0, "magnetic_order": "antiferromagnetic"}, "notes_on_the_results": {"notes": ["The remaining notes are on the crystal's structure and ground state.", "In its magnetic order, a distortion strains the crystal by up to 0.2% and shifts atoms by up to 0.03 Å, which is averaged out in the structure that is given.", "The ground state's bands, in r²SCAN, touch or overlap only slightly, and that functional can close a real gap."]}, "run_times": {"this_property": ["Our DFT code, r²SCAN single point with Bader charges (24 atoms, 294 k-points, spin-polarised): 1.7 min on 16 vCPUs (Intel Xeon)."]}}